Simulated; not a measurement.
{"formula": "BaCaAg4", "space_group": "P6/mmm", "property": "relaxed structure and formation energy", "method": {"name": "r²SCAN", "program": "dft", "known_error": "On alloys and other crystals with few anions or none in our tests, it missed measured formation enthalpies by 0.05 eV per atom and volumes by 1.5% on average. Its competing phases and elements may have used any of our builds. Put on one zero, their energies agreed within 0.13 meV per atom in nine of ten, but about one magnetic run in fifty ended in another state."}, "notes": ["A learned potential took the relaxation's first steps, and DFT finished it. No distortion of lower symmetry was looked for, except any that an order of spins or orbitals brings, so the crystal may be unstable against one.", "The hull is built from a list of measured and predicted phases of these elements, in the same method. Most of those were relaxed by a learned potential and then loosely by DFT, which in a few left the potential's cell as it was.", "In our tests the cohesive energies of 22 transition metals missed by 0.4 eV per atom on average, and a compound carries its elements' errors in proportion.", "The states at the Fermi level are averaged over about 0.1 eV.", "The formation energy is relative to bcc Ba, fcc Ca and fcc Ag.", "Our list of phases has no other structure of this formula, so none was compared."], "structure": {"cell": {"a": 4.808, "c": 7.921}, "sites": [["Ba", "1a", 0, 0, 0], ["Ca", "1b", 0, 0, 0.5], ["Ag", "4h", "1/3", "2/3", 0.3006]], "relaxed_in": "r²SCAN", "before_relaxation": {"source": "a calculated one from the Alexandria database", "space_group": "P6/mmm", "cell": {"a": 4.853, "c": 7.987}, "sites": [["Ba", "1a", 0, 0, 0], ["Ca", "1b", 0, 0, 0.5], ["Ag", "4h", "1/3", "2/3", 0.2969]]}}, "values": {"formation_energy_eV_per_atom": -0.285, "energy_above_hull_meV_per_atom": 0, "cohesive_energy_eV_per_atom": 2.89, "band_gap_eV": 0.0, "states_at_fermi_level_per_eV_per_atom": 0.3, "unenhanced_sommerfeld_coefficient_mJ_per_K2_per_mol_of_atoms": 0.72, "density_g_per_cm3": 6.38, "volume_Å3_per_atom": 26.43, "magnetic_order": "none", "dimensions_of_bonding": 3, "is_polar": false, "nearest_neighbours_Å": {"Ag–Ag": 2.78, "Ca–Ag": 3.19, "Ba–Ag": 3.66}, "neighbours": {"Ba": "12 Ag at 3.66 Å and 2 Ca at 3.96 Å", "Ca": "12 Ag at 3.19 Å and 2 Ba at 3.96 Å", "Ag": "4 Ag (3 at 2.78 and 1 at 3.16 Å), 3 Ca at 3.19 Å and 3 Ba at 3.66 Å"}, "lowest_mixture_of_other_formulas": [{"formula": "BaAg2", "space_group": "P6/mmm", "share_of_atoms": 0.5, "formation_energy_eV_per_atom": -0.291, "structure_is_from": "the Materials Project"}, {"formula": "CaAg2", "space_group": "Imma", "share_of_atoms": 0.5, "formation_energy_eV_per_atom": -0.28, "structure_is_from": "the Materials Project"}], "energy_above_that_mixture_meV_per_atom": 0}, "notes_on_the_results": {"notes": ["The BaAg₂ in the mixture lies 7 meV per atom below a measured form, which is in space group Imma (COD 2009180).", "The relaxed crystal is itself among the listed phases, one from Alexandria.", "No lower state came from starting with parallel spins."]}, "run_times": {"relaxation_and_ground_state": ["The learned potential PET-MAD, first guess at the structure, which DFT may not use (6 atoms): 13 s on 4 vCPUs (Intel Xeon).", "r²SCAN single point, 5 runs (6 atoms): from 4 s (75 k-points, spin-polarised) to 11 s (700 k-points) on 4 vCPUs (AMD EPYC), summing to 41 s.", "r²SCAN relaxation, 2 runs (6 atoms): 11 s (700 k-points, 4 steps) and 12 s (320 k-points, 5 steps) on 4 vCPUs.", "r²SCAN single point with band energies (6 atoms, 320 k-points, bands at 138 k-points): 23 s on 4 vCPUs (AMD EPYC).", "Together these used 6.7 vCPU-minutes."]}}